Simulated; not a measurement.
{"material": "amorphous Al₀.₆Ba₀.₄O₁.₃ on Si", "family": "amorphous insulators on silicon, germanium and other cubic channels", "design": {"channel": "Si", "host": "Al", "guest": "Ba", "share": 0.4, "nitrogen": 0}, "what": "one cell of amorphous Al₀.₆Ba₀.₄O₁.₃", "formula": "Al28Ba19O61", "method": "Quenched from the melt with the learned potential PET-MAD, which also gave the vibrations, and relaxed with its cell in r²SCAN (our DFT code). The gap with vibrations is from one snapshot, so its difference from the gap at rest is noisy. A gap is at Γ. It passes over one filled level for every 20 anions, and up to as many empty ones that are spread over fewer than ten atoms. Our DFT code is version 0.2.0, and VASP is version 6.6.1, in our patched build r10. PET-MAD gives forces in two ways, as the gradient of its energy and by a quicker direct prediction, which needn't agree with it. This cell was quenched with the gradient, and the glasses in the method's own check against measurements with the direct forces. The optical permittivity is from r²SCAN in VASP.", "check_against_measurements": {"summary": "This method failed its check, against internal photoemission from one group on 12 channels and photoemission from seven groups on silicon. Between channels, a change in the insulator's conduction edge over the channel's valence edge was 0.68 eV off (root mean square), where 0.5 was allowed and predicting no change gives 0.70. A change of insulator was 0.69 eV off for electrons, against 0.64, and 0.87 for holes, against 0.92. Without silica, both were about twice as far off as predicting no change. Against internal photoemission, the conduction edges of insulators other than silica lay 0.5 eV too low on silicon, on average, and 0.5 eV too high on germanium. Barriers for holes were 0.7 eV too high on average, and Al₂O₃'s and HfO₂'s on silicon 0.9 to 2.3 eV too high. Nine of the alloy channels weren't compared, SiGe among them. The channel's gap, which the barrier for electrons subtracts, is unchecked, as are the density, the permittivity and the bonds.", "properties": {}}, "caveats": ["By our own rule, a cell is partly crystallised if its cations' strongest Bragg peak is over half a perfect crystal's. Glassy ones have 0.15 to 0.4 of it, and some lie between.", "The hybrid's gaps of these glasses can miss those of real films by about 2 eV either way. Silica's is 9.9 eV against a measured 8.9 (Afanas'ev and Stesmans, 2000)."], "quench_ps": 13.8, "partly_crystallised": false, "density_g_cm3": 4.036, "optical_permittivity_zz": 2.898, "gap_ev": {"r2scan": 3.618, "hse06": 4.564, "dielectric_dependent_pbe0": 6.134, "dielectric_dependent_pbe0_with_vibrations": 5.777}, "cations": {"Al": {"anions_around": 4.0, "median_bond_angstrom": 1.76}, "Ba": {"anions_around": 5.632, "median_bond_angstrom": 2.722}}, "largest_force_left_ev_angstrom": 0.05, "structure_from_learned_potential": {"lattice_angstrom": [[12.203, 0.0, 0.0], [0.0, 12.203, 0.0], [0.0, 0.0, 12.203]], "sites_fractional": [["O", 0.1242, 0.973, 0.0768], ["Al", 0.3484, 0.22, 0.8589], ["O", 0.588, 0.2669, 0.5947], ["O", 0.92, 0.297, 0.5687], ["Al", 0.5145, 0.4687, 0.8253], ["Al", 0.4703, 0.2822, 0.3082], ["O", 0.3269, 0.3022, 0.3082], ["Ba", 0.3123, 0.1466, 0.1228], ["Al", 0.3177, 0.8062, 0.6041], ["O", 0.4166, 0.067, 0.5679], ["O", 0.9905, 0.7786, 0.1543], ["Ba", 0.1213, 0.1847, 0.3339], ["Al", 0.0618, 0.3034, 0.592], ["Ba", 0.6023, 0.2876, 0.0073], ["O", 0.4494, 0.2897, 0.7794], ["O", 0.7786, 0.2124, 0.1016], ["Al", 0.0694, 0.8969, 0.187], ["Al", 0.4264, 0.0483, 0.4261], ["O", 0.3949, 0.9019, 0.9745], ["O", 0.6715, 0.7557, 0.9915], ["O", 0.6383, 0.3924, 0.7948], ["O", 0.0935, 0.6906, 0.8726], ["O", 0.1551, 0.2144, 0.5385], ["O", 0.4316, 0.1401, 0.9531], ["O", 0.2971, 0.1265, 0.7613], ["Al", 0.4715, 0.0078, 0.9257], ["Ba", 0.6683, 0.0496, 0.541], ["O", 0.4526, 0.7908, 0.5546], ["O", 0.9736, 0.5655, 0.719], ["O", 0.0056, 0.2697, 0.9845], ["O", 0.6162, 0.9902, 0.9471], ["O", 0.4455, 0.5171, 0.7082], ["O", 0.9895, 0.9969, 0.2582], ["Al", 0.1338, 0.3367, 0.0042], ["Ba", 0.887, 0.3726, 0.1301], ["Ba", 0.1608, 0.6443, 0.1993], ["Ba", 0.9048, 0.2167, 0.8044], ["O", 0.5014, 0.9993, 0.7781], ["O", 0.2052, 0.5163, 0.7651], ["O", 0.7399, 0.232, 0.4329], ["Ba", 0.8985, 0.6942, 0.9932], ["O", 0.0942, 0.4457, 0.5613], ["Al", 0.5015, 0.8167, 0.4214], ["Ba", 0.9365, 0.0762, 0.0562], ["O", 0.4527, 0.4398, 0.9513], ["O", 0.5132, 0.6176, 0.0748], ["O", 0.6673, 0.1686, 0.7938], ["O", 0.6851, 0.9143, 0.1528], ["Al", 0.7043, 0.8928, 0.0141], ["Al", 0.8644, 0.9129, 0.8096], ["O", 0.3018, 0.016, 0.3606], ["Ba", 0.4658, 0.7509, 0.8222], ["Al", 0.9298, 0.9813, 0.39], ["Al", 0.253, 0.4004, 0.2335], ["O", 0.743, 0.9564, 0.74], ["O", 0.3046, 0.6269, 0.9634], ["Al", 0.1737, 0.5255, 0.4648], ["Ba", 0.1883, 0.8869, 0.9026], ["O", 0.2234, 0.8325, 0.493], ["Al", 0.3964, 0.5379, 0.0396], ["O", 0.1784, 0.8404, 0.2608], ["O", 0.5063, 0.2391, 0.1779], ["Al", 0.0862, 0.7729, 0.5036], ["Ba", 0.4871, 0.8056, 0.1524], ["O", 0.0757, 0.7759, 0.6457], ["O", 0.0606, 0.332, 0.734], ["O", 0.6027, 0.7284, 0.3739], ["Al", 0.3142, 0.5611, 0.6761], ["Al", 0.2717, 0.8746, 0.3595], ["O", 0.7524, 0.5369, 0.0358], ["O", 0.1152, 0.4812, 0.9818], ["Al", 0.6452, 0.0298, 0.8089], ["O", 0.832, 0.9171, 0.9534], ["O", 0.4901, 0.1674, 0.3898], ["O", 0.9715, 0.0093, 0.7915], ["Al", 0.3799, 0.0294, 0.698], ["Al", 0.0803, 0.4709, 0.7099], ["Ba", 0.78, 0.7927, 0.2882], ["Al", 0.6503, 0.3359, 0.4842], ["Al", 0.6368, 0.6137, 0.998], ["Al", 0.0133, 0.704, 0.7492], ["O", 0.0891, 0.6419, 0.4449], ["O", 0.5456, 0.3765, 0.3892], ["O", 0.5327, 0.9543, 0.4009], ["Ba", 0.7532, 0.5481, 0.7227], ["Al", 0.184, 0.5782, 0.9011], ["O", 0.3245, 0.4981, 0.1579], ["O", 0.9529, 0.1053, 0.4588], ["Al", 0.8828, 0.2309, 0.4445], ["O", 0.8921, 0.7718, 0.7879], ["O", 0.1632, 0.32, 0.1505], ["O", 0.2975, 0.9139, 0.6978], ["O", 0.9391, 0.3142, 0.341], ["Al", 0.5868, 0.2731, 0.7354], ["Ba", 0.3634, 0.2814, 0.5678], ["O", 0.3859, 0.7916, 0.3354], ["O", 0.2978, 0.5263, 0.5364], ["O", 0.5952, 0.5916, 0.8588], ["Ba", 0.1028, 0.0134, 0.6204], ["O", 0.7879, 0.9665, 0.3863], ["O", 0.7098, 0.4636, 0.5254], ["Ba", 0.6696, 0.1044, 0.2509], ["Ba", 0.9066, 0.4887, 0.4539], ["Ba", 0.5118, 0.5668, 0.4678], ["O", 0.9958, 0.8708, 0.4534], ["O", 0.2482, 0.2709, 0.946], ["O", 0.3052, 0.6995, 0.6963], ["O", 0.1749, 0.4717, 0.333]]}, "structure_after_r2scan": {"lattice_angstrom": [[11.75, 0.37, -0.119], [0.37, 12.443, -0.003], [-0.119, -0.003, 12.228]], "sites_fractional": [["O", 0.1379, 0.9696, 0.0699], ["Al", 0.3244, 0.2211, 0.8432], ["O", 0.5758, 0.3197, 0.589], ["O", 0.9184, 0.2988, 0.5752], ["Al", 0.5479, 0.4895, 0.8588], ["Al", 0.4638, 0.2429, 0.2958], ["O", 0.3159, 0.2735, 0.3047], ["Ba", 0.2858, 0.1467, 0.1025], ["Al", 0.3264, 0.7945, 0.6145], ["O", 0.4109, 0.0882, 0.5636], ["O", 0.9995, 0.7845, 0.1519], ["Ba", 0.1269, 0.1671, 0.3424], ["Al", 0.0656, 0.303, 0.6018], ["Ba", 0.5827, 0.2578, 0.9966], ["O", 0.4265, 0.2836, 0.7634], ["O", 0.7777, 0.2167, 0.09], ["Al", 0.0858, 0.8957, 0.18], ["Al", 0.4361, 0.0303, 0.435], ["O", 0.3974, 0.9011, 0.9539], ["O", 0.642, 0.7766, 0.0008], ["O", 0.6398, 0.3869, 0.8052], ["O", 0.0847, 0.6914, 0.8698], ["O", 0.1524, 0.2064, 0.5429], ["O", 0.4098, 0.1395, 0.9402], ["O", 0.2715, 0.1194, 0.7598], ["Al", 0.4608, 0.0119, 0.9104], ["Ba", 0.6924, 0.0391, 0.5361], ["O", 0.4712, 0.7586, 0.5829], ["O", 0.9772, 0.5691, 0.703], ["O", 0.9897, 0.2917, 0.9831], ["O", 0.6121, 0.0089, 0.9408], ["O", 0.467, 0.5459, 0.7484], ["O", 0.0085, 0.9994, 0.2556], ["Al", 0.1193, 0.3543, 0.0024], ["Ba", 0.8805, 0.3694, 0.1485], ["Ba", 0.1587, 0.6356, 0.1998], ["Ba", 0.8644, 0.3079, 0.8058], ["O", 0.4959, 0.0048, 0.7673], ["O", 0.2144, 0.5194, 0.7781], ["O", 0.737, 0.2224, 0.4383], ["Ba", 0.8973, 0.6938, 0.9904], ["O", 0.1128, 0.4364, 0.5643], ["Al", 0.5236, 0.7876, 0.4513], ["Ba", 0.9506, 0.0815, 0.0175], ["O", 0.474, 0.4491, 0.9721], ["O", 0.5015, 0.6311, 0.1024], ["O", 0.6569, 0.1744, 0.7704], ["O", 0.665, 0.922, 0.157], ["Al", 0.6919, 0.9053, 0.0194], ["Al", 0.8622, 0.9084, 0.8184], ["O", 0.3143, 0.9867, 0.3669], ["Ba", 0.5093, 0.7631, 0.817], ["Al", 0.9408, 0.979, 0.3813], ["Al", 0.2565, 0.3922, 0.2412], ["O", 0.7423, 0.9592, 0.7405], ["O", 0.2861, 0.6198, 0.9951], ["Al", 0.1867, 0.5287, 0.4782], ["Ba", 0.1873, 0.8725, 0.8794], ["O", 0.2387, 0.8007, 0.4928], ["Al", 0.3979, 0.5389, 0.0567], ["O", 0.2061, 0.8269, 0.2488], ["O", 0.4899, 0.2018, 0.1636], ["Al", 0.0919, 0.7677, 0.5093], ["Ba", 0.4555, 0.8389, 0.1488], ["O", 0.0717, 0.7783, 0.6492], ["O", 0.0646, 0.3424, 0.7402], ["O", 0.6406, 0.6984, 0.4249], ["Al", 0.327, 0.5745, 0.701], ["Al", 0.2888, 0.8486, 0.3652], ["O", 0.7466, 0.5938, 0.1287], ["O", 0.0924, 0.4951, 0.9831], ["Al", 0.6395, 0.0414, 0.7994], ["O", 0.8259, 0.9117, 0.9617], ["O", 0.5078, 0.1324, 0.3763], ["O", 0.9805, 0.988, 0.8124], ["Al", 0.3687, 0.0381, 0.6857], ["Al", 0.0919, 0.4749, 0.7092], ["Ba", 0.7865, 0.7854, 0.2799], ["Al", 0.6408, 0.3334, 0.462], ["Al", 0.6363, 0.6384, 0.0383], ["Al", 0.0027, 0.7025, 0.7433], ["O", 0.0856, 0.6377, 0.4531], ["O", 0.5338, 0.3486, 0.358], ["O", 0.5421, 0.9249, 0.4468], ["Ba", 0.6293, 0.5782, 0.6072], ["Al", 0.1756, 0.5804, 0.9093], ["O", 0.3469, 0.4812, 0.1771], ["O", 0.949, 0.0987, 0.4595], ["Al", 0.884, 0.2308, 0.452], ["O", 0.8792, 0.7709, 0.7895], ["O", 0.1549, 0.3397, 0.1486], ["O", 0.2986, 0.92, 0.6747], ["O", 0.9418, 0.3073, 0.3486], ["Al", 0.5703, 0.2891, 0.7273], ["Ba", 0.354, 0.2963, 0.5456], ["O", 0.4169, 0.7661, 0.3482], ["O", 0.3076, 0.538, 0.5629], ["O", 0.6343, 0.5911, 0.9025], ["Ba", 0.0863, 0.0167, 0.6304], ["O", 0.7968, 0.9593, 0.3718], ["O", 0.7029, 0.4584, 0.4594], ["Ba", 0.6937, 0.1045, 0.243], ["Ba", 0.9125, 0.4909, 0.4571], ["Ba", 0.547, 0.5494, 0.301], ["O", 0.0123, 0.873, 0.4494], ["O", 0.2341, 0.2849, 0.9383], ["O", 0.3077, 0.7118, 0.7267], ["O", 0.1989, 0.4715, 0.3486]]}, "run_times": ["r²SCAN and HSE06 on the channel's crystal in our DFT code (8 atoms): 26 s on 16 vCPUs (Intel Xeon).", "melt and quench of the insulator on the channel with PET-MAD, 10 runs (219 atoms): 889 to 1,910 s each on 16 vCPUs (AMD EPYC, Intel Xeon).", "r²SCAN relaxation of the stack in our DFT code, 10 runs (219 atoms): 110 to 265 s each on 16 vCPUs (AMD EPYC, Intel Xeon).", "melt, quench and vibrations of the glass with PET-MAD, on its energy's gradient, 6 runs (108 atoms): 2,644 to 2,872 s each on 4 vCPUs (AMD EPYC, Intel Xeon).", "r²SCAN relaxation of the glass in our DFT code, 6 runs (108 atoms): 185 to 765 s each on 16 vCPUs (AMD EPYC, Intel Xeon).", "levels of the glass in our DFT code, once with HSE06 and twice with dielectric-dependent PBE0, 6 runs (108 atoms): 205 to 358 s each on 16 vCPUs (AMD EPYC, Intel Xeon)."]}